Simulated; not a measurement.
{"formula": "AgVO3", "space_group": "Cmcm", "property": "electric field gradients and quadrupole couplings", "method": {"name": "r²SCAN", "program": "dft", "known_error": "In our tests on 74 crystals, 83 quadrupole couplings of various elements lay typically 10% from the measured ones, and within 25% four times in five, though small ones can be far off."}, "notes": ["The gradients are for atoms at rest. Vzz is the tensor's principal value of largest size. A coupling is the size of eQVzz/h, for the isotope's tabulated quadrupole moment Q (Stone, IAEA, INDC(NDS)-0833, 2021). A site's number counts its element's sites in the structure's order.", "The remaining notes are on the crystal's structure and ground state.", "r²SCAN puts Cu's and Ag's filled d levels too high, so such a compound's gap is typically 0.8 to 1.5 eV too narrow, and can close."], "structure": {"cell": {"a": 5.675, "b": 11.336, "c": 5.159}, "sites": [["Ag", "4c", 0, 0.1128, 0.25], ["V", "4c", 0, 0.4477, 0.25], ["O", "4c", 0, 0.3049, 0.25], ["O", "8e", 0.2879, 0, 0]], "relaxed_in": "r²SCAN", "starting_structure": "a calculated one from the Open Quantum Materials Database"}, "values": {"sites": {"Ag": {"Vzz_1e21_V_per_m2": -5.12, "asymmetry": 0.63}, "V": {"Vzz_1e21_V_per_m2": -0.111, "asymmetry": 0.01, "Vzz_axis": "along b (towards a neighbouring O)", "isotope": "51V", "quadrupole_coupling_size_MHz": 0.139, "highest_NQR_line_MHz": 0.03}, "O1": {"Vzz_1e21_V_per_m2": 2.88, "asymmetry": 0.17, "isotope": "17O", "quadrupole_coupling_size_MHz": 1.78, "highest_NQR_line_MHz": 0.532}, "O2": {"Vzz_1e21_V_per_m2": -3.84, "asymmetry": 0.21, "isotope": "17O", "quadrupole_coupling_size_MHz": 2.38, "highest_NQR_line_MHz": 0.708}}}, "ground_state": {"method": "r²SCAN", "program": "dft", "energy_above_hull_meV_per_atom": 61, "magnetic_order": "none"}, "notes_on_the_results": {"notes": ["Among the atoms of V, Vzz lies along 2 different directions.", "By Löwdin's projections, V's d orbitals hold 3.23 electrons, and dxy + dx²−y² − (dxz + dyz)/2 − dz² is −0.31, with z along the axis of Vzz. These counts move charge from anions to cations, so they compare only between sites with like neighbours, and to about 0.03 electron. A positive imbalance makes Vzz more positive, but uneven p orbitals, which aren't counted, often outweigh it.", "The remaining notes are on the crystal's structure and ground state.", "The crystal's relaxation began in space group Cmc2_1 with 10 atoms in the primitive cell, and ended within 0.03 Å of the higher symmetry of space group Cmcm.", "The crystal lies 61 meV per atom above another structure of this formula, one from the Materials Project in space group Cm."]}, "run_times": {"this_property": ["r²SCAN single point with electric field gradients (10 atoms, 240 k-points): 28 s on 4 vCPUs (Intel Xeon).", "r²SCAN single point (10 atoms, 240 k-points): 43 s on 4 vCPUs (Intel Xeon).", "Together these used 4.7 vCPU-minutes."]}}